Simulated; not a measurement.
{"formula": "CaLa2TiO6", "space_group": "R-3", "property": "band gap under pressure", "method": {"name": "r²SCAN, from cells of slightly less and more volume with the shape and atoms relaxed, at 0 K", "program": "dft", "known_error": "In our tests of r²SCAN on nine mostly stiff crystals without moments, the gap's dE/d ln V was on average 1.0 eV from the measured one and its dE/dP 7 meV per GPa, though a soft crystal's error per GPa can be many times that."}, "notes": ["The remaining notes are on the crystal's structure and ground state.", "In a wide-gap oxide of Ti, V, Nb, Ta, Mo or W, the gap in r²SCAN is typically 0 to 15% below the measured edge of absorption, by our tests."], "caution": "Some of these results are doubtful; see the notes after them.", "structure": {"cell": {"a": 5.851, "c": 13.756}, "sites": [["Ca", "3a", 0, 0, 0], ["La", "6c", 0, 0, 0.2596], ["Ti", "3b", 0, 0, 0.5], ["O", "18f", 0.0374, 0.421, 0.2495]], "relaxed_in": "r²SCAN", "starting_structure": "a calculated one from the Materials Project"}, "values": {"gap_slope_with_pressure_meV_per_GPa": null, "gap_slope_with_log_volume_eV": null, "least_direct_gap_slope_with_log_volume_eV": -1.12, "hydrostatic_bulk_modulus_GPa": 128}, "ground_state": {"method": "r²SCAN", "program": "dft", "energy_above_hull_meV_per_atom": 32, "band_gap_eV": 3.71, "magnetic_order": "none"}, "notes_on_the_results": {"notes": ["With 2% less and more volume (steps of 0.02 in ln V), and the shape and atoms relaxed, the pressure changes by +2.72 and −2.41 GPa, which is a bulk modulus of 128 GPa. Each 1% of volume changes a by 0.29% and c by 0.41%.", "The r²SCAN gap changes by +47 meV when squeezed and by −57 meV when stretched. Those make no single slope, as the top of the valence bands moves to another k-point when squeezed. The squeezed side alone gives a dE/d ln V of −2.33 eV and the stretched side −2.84, and neither counts as a result.", "The least direct gap changes by +23 meV when squeezed and by −22 meV when stretched, so its dE/d ln V is −1.12 eV and its dE/dP is 8.7 meV per GPa.", "The remaining notes are on the crystal's structure and ground state.", "Another structure of this formula, one from our own calculations in space group P2_1/c, lies 26 meV per atom below the crystal."]}, "run_times": {"this_property": ["r²SCAN relaxation in a fixed cell, 5 runs (10 atoms, 7×7×7 k-mesh): from 7 s (1 step) to 16 s (4 steps) on 16 vCPUs, summing to 46 s.", "r²SCAN single point with band energies, 3 runs (10 atoms, 4×4×4 k-mesh): from 15 s (bands at 44 k-points) to 15 s (bands at 45 k-points) on 4 vCPUs (Intel Xeon), summing to 45 s.", "Together these used 15 vCPU-minutes."]}}